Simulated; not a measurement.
{"formula": "Sr2ZnBi2", "space_group": "Pbcm", "property": "band gap", "method": {"name": "HSE06, without phonons or spin–orbit coupling, but for the values that name the coupling", "program": "dft", "known_error": "In our tests on 56 compounds of Tl, Pb or Bi, HSE06 without spin–orbit coupling missed the measured gap by 0.5 eV on average, and was usually too wide."}, "notes": ["The change that spin–orbit coupling makes to the gap is from HSE06 made self-consistent with it.", "The gap with the coupling is the one to compare with measurement.", "In our tests on 16 gaps under 4 eV, HSE06 with the coupling was 0.2 eV narrower than measured on average, and it can be 1 eV narrower in an ionic crystal.", "Coordinates of k are in the reciprocal axes of the conventional cell.", "The remaining notes are on the crystal's structure and ground state.", "The ground state's two gaps alone don't show whether spin–orbit coupling has inverted the bands."], "caution": "Some of these results are doubtful; see the notes after them.", "values": {"band_gap_eV": 0.64, "gap_type": "direct", "valence_top_at": "Γ", "conduction_bottom_at": "Γ", "least_direct_gap_eV": 0.64, "band_gap_with_spin_orbit_eV": 0.17, "least_direct_gap_with_spin_orbit_eV": 0.17}, "structure": {"cell": {"a": 9.45, "b": 8.188, "c": 8.634}, "sites": [["Sr", "4c", 0.1065, 0.25, 0], ["Sr", "4c", 0.6372, 0.25, 0], ["Zn", "4d", 0.3812, 0.0804, 0.25], ["Bi", "4d", 0.1304, 0.9282, 0.25], ["Bi", "4d", 0.3673, 0.4132, 0.25]], "relaxed_in": "r²SCAN+rVV10", "starting_structure": "a calculated one from the Alexandria database"}, "ground_state": {"method": "r²SCAN+rVV10", "program": "dft", "energy_above_hull_meV_per_atom": 0, "band_gap_eV": 0.44, "band_gap_with_spin_orbit_eV": 0.07, "magnetic_order": "none"}, "notes_on_the_results": {"notes": ["The conduction bands are as low at a point near k = (0, 0, 0.48), to within 0.01 eV.", "In so narrow a gap the coupling may have inverted the bands, which this calculation doesn't check."]}, "run_times": {"this_property": ["HSE06 single point with band energies, 2 runs (20 atoms): 33 s (24 k-points, bands at 4 k-points) and 40 s (3×3×3 k-mesh, bands at 5 k-points) on 32 vCPUs (AMD EPYC).", "HSE06 single point with band energies (20 atoms, 8 k-points, bands at 2 k-points): 22 s on 16 vCPUs (AMD EPYC).", "HSE06+SOC single point with band energies, 4 runs (20 atoms, 3×3×3 k-mesh): from 10 min (bands at 1 k-point) to 19 min (bands at 7 k-points) on 8 vCPUs (AMD EPYC), summing to 64 min.", "Together these used 9.3 vCPU-hours."]}}